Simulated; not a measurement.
{"formula": "LaGaBi2", "space_group": "P6/mmm", "property": "Raman spectrum", "method": {"name": "harmonic modes at Γ, from force constants by displacements in r²SCAN+rVV10", "program": "The DFT code, with our own scripts for the modes and their symmetries", "known_error": "In our tests on 8 metals, half of 23 measured Raman lines were met within 2.1%, but three were 13 to 15% off."}, "notes": ["Only a few kinds of bond are examined in naming a mode's motion, so it may also stretch others.", "The lines' areas aren't calculated.", "The k-points can move a metal's low modes far: in our tests a denser mesh raised one by half in one metal, and made a large imaginary one real in another.", "The vibrations are calculated without spin–orbit coupling, which can shift them with such heavy atoms."], "caution": "Some of these results are doubtful; see the notes after them.", "values": {"lines_allowed_by_symmetry": 13, "strongest_line_cm-1": null, "strongest_line_percent_of_area": null, "strongest_line_efficiency_1e-9_per_cm_per_sr": null, "total_efficiency_1e-9_per_cm_per_sr": null, "lines": [{"frequency_cm-1": 47, "symmetry": "E2g", "kinetic_energy_and_motion": "Bi 65%, La 29%"}, {"frequency_cm-1": 56, "symmetry": "E1g", "kinetic_energy_and_motion": "Bi 54%, Ga 25%, La 21%"}, {"frequency_cm-1": 63, "symmetry": "E2g", "kinetic_energy_and_motion": "Bi 71%, Ga 22%"}, {"frequency_cm-1": 75, "symmetry": "E2g", "kinetic_energy_and_motion": "Bi 88%"}, {"frequency_cm-1": 76, "symmetry": "A1g", "kinetic_energy_and_motion": "Bi 98%"}, {"frequency_cm-1": 92, "symmetry": "E1g", "kinetic_energy_and_motion": "La 63%, Ga 36%"}, {"frequency_cm-1": 101, "symmetry": "E2g", "kinetic_energy_and_motion": "Bi 41%, La 39%, Ga 20%"}, {"frequency_cm-1": 113, "symmetry": "E2g", "kinetic_energy_and_motion": "La 49%, Ga 39%; stretches Ga–Bi"}, {"frequency_cm-1": 117, "symmetry": "E2g", "kinetic_energy_and_motion": "La 65%, Bi 23%"}, {"frequency_cm-1": 119, "symmetry": "A1g", "kinetic_energy_and_motion": "La 97%"}, {"frequency_cm-1": 121, "symmetry": "E1g", "kinetic_energy_and_motion": "Bi 45%, Ga 39%, La 16%; stretches Ga–Bi"}, {"frequency_cm-1": 184, "symmetry": "A1g", "kinetic_energy_and_motion": "Ga 96%; stretches Ga–Bi"}, {"frequency_cm-1": 236, "symmetry": "E2g", "kinetic_energy_and_motion": "Ga 99%"}], "optical_modes_by_where_symmetry_allows_them": {"Raman": "3A1g + 3E1g + 7E2g", "infrared": "5A2u + 9E1u", "neither Raman nor infrared": "3A2g + 2B1g + 4B1u + 2B2g + 4B2u + 4E2u"}}, "structure": {"cell": {"a": 13.621, "c": 4.364}, "sites": [["La", "6l", 0.2257, 0.4514, 0], ["Ga", "6j", 0.1813, 0, 0], ["Bi", "1b", 0, 0, 0.5], ["Bi", "2d", "1/3", "2/3", 0.5], ["Bi", "3f", 0.5, 0, 0], ["Bi", "6k", 0.3243, 0, 0.5]], "relaxed_in": "r²SCAN+rVV10", "starting_structure": "a measured one from the Crystallography Open Database"}, "ground_state": {"method": "r²SCAN+rVV10", "program": "dft", "energy_above_hull_meV_per_atom": 0, "magnetic_order": "none"}, "notes_on_the_results": {"notes": ["In r²SCAN+rVV10 the crystal has no gap, so any laser would be in resonance.", "In its harmonic spectrum, by frozen waves, a mode at Γ or on the zone's boundary is too soft, beside the calculation's noise, to be sure of its frequency or that it's real."]}, "run_times": {"this_property": ["r²SCAN+rVV10 finite-difference Γ-point phonons with their ground state (24 atoms, 176 k-points): 30 min on 16 vCPUs (AMD EPYC)."]}}